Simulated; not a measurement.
{"formula": "Sc2Co4Ga3", "space_group": "C2/m", "property": "orbital make-up of the electronic states", "method": {"name": "r²SCAN, with Löwdin's projections of the states", "program": "our DFT code", "known_error": "In our tests on 61 crystals, our DFT code and VASP agreed within 0.05 eV on a centre and 1 point on a share nine times in ten, but another choice of orbitals often changes a share by 10 to 60% of itself, and typically moves a centre by 0.1 eV, or by 0.3 for an early metal's d and 0.7 for a metal's p."}, "notes": ["Our DFT code projects the states on free atoms' orbitals, made orthogonal by Löwdin's method, and our own script averages over energy, so counts and shares are approximate.", "A shell's centre is the mean energy of the middle 80% of its filled states, over all its element's atoms, and its marks are the means around their 10% and 90% points. Its count includes its share of the bonds, so a formally empty shell has one too.", "Energies are from the Fermi level, and states are counted down to −12 eV, or −17 for Sc 3d, Ga 4s and Ga 4p. A shell may have gaps between its marks, so its centre is a mean and needn't be a level. Weight in a distant band can pull a mark far out, and the centre too.", "Densities of states are of both spins, and are converged to about 5%, except beside narrow peaks and in dips. Those at the Fermi level are averaged over about 0.1 eV, so beside a steep edge they take in its tail.", "The rest of the states lies in shells that aren't named, such as most elements' outer s, or in no orbital, as between the atoms. Most metals' empty p shells aren't projected on, so their neighbours' counts and shares take in part of that weight.", "The d shell of Sc is wide enough to take in part of the neighbours' states, so its weight in the filled states and at the Fermi level can be too high.", "The remaining notes are on the crystal's structure and ground state.", "r²SCAN puts the magnetic metals Cr, Fe and Co too low in energy beside many of their compounds, so one that has been made can seem unstable, most of all where that element is among its competing phases.", "r²SCAN can give a metal moments that are too large, or that the real one lacks, and can choose the wrong order."], "caution": "The crystal's structure or ground state is in some doubt; see the notes after the results.", "structure": {"cell": {"a": 7.339, "b": 4.326, "c": 7.877, "beta": 86}, "sites": [["Sc", "4i", 0.3424, 0, 0.7828], ["Co", "4i", -0.0164, 0, 0.3506], ["Co", "4i", 0.3276, 0, 0.1064], ["Ga", "2a", 0, 0, 0], ["Ga", "4i", 0.3141, 0, 0.4135]], "relaxed_in": "r²SCAN", "starting_structure": "a calculated one from the Alexandria database"}, "values": {"filled_shells": {"Sc 3d": {"electrons_per_atom": 2.1, "centre_eV": -2.23, "lower_mark_eV": -5.7, "upper_mark_eV": -0.6}, "Co 3d": {"electrons_per_atom": 7.9, "centre_eV": -2.08, "lower_mark_eV": -3.6, "upper_mark_eV": -0.9}, "Ga 4s": {"electrons_per_atom": 1.2, "centre_eV": -7.24, "lower_mark_eV": -9.5, "upper_mark_eV": -3.1}, "Ga 4p": {"electrons_per_atom": 2.6, "centre_eV": -3.39, "lower_mark_eV": -6.8, "upper_mark_eV": -1.0}}, "states_at_the_fermi_level_per_eV_per_atom": 0.29, "mean_states_per_eV_per_atom_in_ranges_from_the_fermi_level": {"−1.5 to 0 eV": 1.06, "−0.3 to 0 eV": 0.36, "0 to 0.3 eV": 0.23, "0 to 1.5 eV": 0.52}, "shares_at_the_fermi_level_percent": {"Co 3d": 49, "Ga 4p": 20, "Sc 3d": 20, "Ga 4s": 2, "the rest": 9}, "states_at_the_fermi_level_per_eV_per_atom_of_its_element": {"Sc 3d": 0.26, "Co 3d": 0.32, "Ga 4s": 0.019, "Ga 4p": 0.17}}, "ground_state": {"method": "r²SCAN", "program": "our DFT code", "energy_above_hull_meV_per_atom": 54, "magnetic_order": "antiferromagnetic"}, "notes_on_the_results": {"notes": ["Within 1.5 eV of the Fermi level the density of states, per eV and atom and averaged over about 0.1 eV, is highest (2.11) at −1.15 eV. Within 1.5 eV of the Fermi level it is lowest (0.15) at +0.30 eV.", "The remaining notes are on the crystal's structure and ground state.", "Against the structure on which the magnetic orders were first compared, the lowest one's relaxation strains the crystal by up to 3.5% and shifts atoms by up to 0.12 Å."]}, "run_times": {"this_property": ["Our DFT code, r²SCAN single point with density of states (18 atoms, 225 k-points, 1,440-point k-mesh for the density of states, spin-polarised): 11 min on 16 vCPUs (Intel Xeon)."]}}